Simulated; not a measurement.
{"formula": "Ni2PtSi4", "space_group": "R-3m", "property": "shifts of the vibrations at Γ with pressure", "method": {"name": "harmonic modes at Γ, from force constants by perturbation theory in r²SCAN, in cells with 2% less and more volume, with the shape and atoms relaxed", "program": "The DFT code, with our own scripts for the modes and their slopes", "known_error": "In our only test on a metal, Sb, the slope was nearly twice the measured one, while in 14 insulators without moments, half of 62 measured slopes, all under 10 cm⁻¹ per GPa, were met within 0.4."}, "notes": ["A Grüneisen parameter is −d ln ν/d ln V, and a slope is that times the frequency over the bulk modulus, both at zero pressure and 0 K.", "In our tests, two codes' Grüneisen parameters differed by up to 0.15 for lines above 170 cm⁻¹, and mostly by up to 0.4 for those from 90 to 150, and none under 90 was compared. For a line near 90 cm⁻¹ that pressure softens fast, they were −5.9 and −4.4.", "In our tests on 20 non-magnetic metals in r²SCAN, 1.5 times the k-points along each axis changed the highest line's Grüneisen parameter by 3% or less in 18, and by 10 and 14% in the other two.", "The k-points can move a metal's low modes far: in our tests a denser mesh raised one by half in one metal, and made a large imaginary one real in another.", "The values leave out spin–orbit coupling."], "caution": "Some of these results are doubtful; see the notes after them.", "structure": {"cell": {"a": 3.668, "c": 24.449}, "sites": [["Ni", "6c", 0, 0, 0.1029], ["Pt", "3a", 0, 0, 0], ["Si", "6c", 0, 0, 0.1964], ["Si", "6c", 0, 0, 0.3911]], "relaxed_in": "r²SCAN", "starting_structure": "a calculated one from the Alexandria database"}, "values": {"highest_mode_slope_cm-1_per_GPa": 3.9, "highest_mode_gruneisen_parameter": 1.82, "least_gruneisen_parameter_of_modes_from_50_cm-1": 1.63, "modes": [{"frequency_cm-1": 71, "symmetry": "Eu", "allowed_in": "infrared", "gruneisen_parameter": 3.5, "slope_cm-1_per_GPa": 1.4, "kinetic_energy_and_motion": "Pt 52%, Ni 33%, Si 15%"}, {"frequency_cm-1": 124, "symmetry": "Eg", "allowed_in": "Raman", "gruneisen_parameter": 2.0, "slope_cm-1_per_GPa": 1.3, "kinetic_energy_and_motion": "Ni 75%, Si 25%"}, {"frequency_cm-1": 180, "symmetry": "A2u", "allowed_in": "infrared", "gruneisen_parameter": 3.28, "slope_cm-1_per_GPa": 3.2, "kinetic_energy_and_motion": "Si 74%, Pt 26%"}, {"frequency_cm-1": 236, "symmetry": "A2u", "allowed_in": "infrared", "gruneisen_parameter": 1.95, "slope_cm-1_per_GPa": 2.5, "kinetic_energy_and_motion": "Si 44%, Ni 29%, Pt 27%"}, {"frequency_cm-1": 252, "symmetry": "A1g", "allowed_in": "Raman", "gruneisen_parameter": 1.96, "slope_cm-1_per_GPa": 2.7, "kinetic_energy_and_motion": "Si 73%, Ni 27%"}, {"frequency_cm-1": 277, "symmetry": "Eu", "allowed_in": "infrared", "gruneisen_parameter": 2.41, "slope_cm-1_per_GPa": 3.7, "kinetic_energy_and_motion": "Si 95%"}, {"frequency_cm-1": 287, "symmetry": "Eg", "allowed_in": "Raman", "gruneisen_parameter": 2.36, "slope_cm-1_per_GPa": 3.7, "kinetic_energy_and_motion": "Si 94%; stretches Ni–Si"}, {"frequency_cm-1": 318, "symmetry": "A1g", "allowed_in": "Raman", "gruneisen_parameter": 1.74, "slope_cm-1_per_GPa": 3.1, "kinetic_energy_and_motion": "Ni 58%, Si 42%"}, {"frequency_cm-1": 341, "symmetry": "Eu", "allowed_in": "infrared", "gruneisen_parameter": 1.98, "slope_cm-1_per_GPa": 3.7, "kinetic_energy_and_motion": "Si 63%, Ni 37%; stretches Ni–Si"}, {"frequency_cm-1": 360, "symmetry": "A1g", "allowed_in": "Raman", "gruneisen_parameter": 1.73, "slope_cm-1_per_GPa": 3.4, "kinetic_energy_and_motion": "Si 85%; stretches Ni–Si"}, {"frequency_cm-1": 367, "symmetry": "A2u", "allowed_in": "infrared", "gruneisen_parameter": 1.63, "slope_cm-1_per_GPa": 3.3, "kinetic_energy_and_motion": "Si 55%, Ni 43%; stretches Ni–Si"}, {"frequency_cm-1": 384, "symmetry": "Eg", "allowed_in": "Raman", "gruneisen_parameter": 1.82, "slope_cm-1_per_GPa": 3.9, "kinetic_energy_and_motion": "Si 80%, Ni 20%; stretches Ni–Si"}], "bulk_modulus_GPa": 181, "percent_change_of_axes_for_1_percent_of_volume": {"a": 0.35, "c": 0.3}}, "ground_state": {"method": "r²SCAN", "program": "dft", "energy_above_hull_meV_per_atom": 2, "magnetic_order": "none"}, "notes_on_the_results": {"notes": ["In frozen waves, with the same functional and other k-points, the mode nearest to the one at 252 cm⁻¹ lies at 237, so that frequency is doubtful.", "If it's really a metal, free electrons largely hide the infrared lines.", "A separate calculation of its harmonic spectrum, by frozen waves, found no imaginary mode at its own wavevectors."]}, "run_times": {"this_property": ["r²SCAN relaxation in a fixed cell, 5 runs (7 atoms, 968 k-points): from 4 s (1 step) to 9 s (4 steps) on 16 vCPUs, summing to 30 s.", "r²SCAN DFPT Γ-point phonons with their ground state, 3 runs (7 atoms, 968 k-points): 6.1 to 11 min each on 16 vCPUs, summing to 24 min.", "Together these used 6.6 vCPU-hours."]}}